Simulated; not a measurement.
{"formula": "VCoPt", "space_group": "Cmcm", "property": "relaxed structure and formation energy", "method": {"name": "r²SCAN", "program": "dft", "known_error": "On magnetic metals in our tests, it missed measured formation enthalpies by 0.08 eV per atom and volumes by 2% on average. Its competing phases and elements may have used any of our builds. Put on one zero, their energies agreed within 0.13 meV per atom in nine of ten, but about one magnetic run in fifty ended in another state."}, "notes": ["A learned potential took the relaxation's first steps, and DFT finished it. No distortion of lower symmetry was looked for, except any that an order of spins or orbitals brings, so the crystal may be unstable against one.", "The values with spin–orbit coupling rest on a further run, with no atom moved and the spins started along c. All the others leave it out.", "The hull is built from a list of measured and predicted phases of these elements, in the same method. Most of those were relaxed by a learned potential and then loosely by DFT, which in a few left the potential's cell as it was.", "In our tests the cohesive energies of 22 transition metals missed by 0.4 eV per atom on average, and a compound carries its elements' errors in proportion.", "The states at the Fermi level are averaged over about 0.1 eV.", "The formation energy is relative to bcc V, ferromagnetic fcc Co (lower in r²SCAN than its usual form) and fcc Pt.", "Our list of phases has no other structure of this formula, so none was compared.", "r²SCAN puts the magnetic metals Cr, Fe and Co too low in energy beside many of their compounds, so one that has been made can seem unstable, most of all where that element is among its competing phases. In our tests, the formation energies of CoSb, Co₂P, Zr₂Co, HfCo₂, FeGe, FeSi and Cr₃Si lay about 0.1 to 0.2 eV per atom above measured ones, but those of Pt's alloys with Cr or Fe (CrPt₃, FePt, FePt₃ and Fe₃Pt) lay about as far below.", "r²SCAN can give a metal moments that are too large, or that the real one lacks, and can choose the wrong order."], "structure": {"cell": {"a": 3.679, "b": 11.167, "c": 3.848}, "sites": [["V", "4c", 0, 0.0996, 0.25], ["Co", "4c", 0, 0.748, 0.25], ["Pt", "4c", 0, 0.4142, 0.25]], "relaxed_in": "r²SCAN", "before_relaxation": {"source": "a calculated one from the Alexandria database", "space_group": "Cmcm", "cell": {"a": 3.689, "b": 11.171, "c": 3.803}, "sites": [["V", "4c", 0, 0.1037, 0.25], ["Co", "4c", 0, 0.7479, 0.25], ["Pt", "4c", 0, 0.4152, 0.25]]}}, "values": {"formation_energy_eV_per_atom": -0.335, "energy_above_hull_meV_per_atom": 117, "cohesive_energy_eV_per_atom": 5.36, "band_gap_eV": 0.0, "states_at_fermi_level_per_eV_per_atom": 0.9, "unenhanced_sommerfeld_coefficient_mJ_per_K2_per_mol_of_atoms": 2.12, "density_g_per_cm3": 12.81, "volume_Å3_per_atom": 13.17, "magnetic_order": "antiferromagnetic", "kind_of_order_is_decided_in_this_method": true, "net_moment_μB_per_formula_unit": 0.0, "formation_energy_with_spin_orbit_eV_per_atom": -0.333, "band_gap_with_spin_orbit_eV": 0.0, "states_at_fermi_level_with_spin_orbit_per_eV_per_atom": 0.9, "dimensions_of_bonding": 3, "is_polar": false, "nearest_neighbours_Å": {"V–Co": 2.48, "Co–Pt": 2.61}, "neighbours": {"V": "4 Co (2 at 2.48 and 2 at 2.57 Å), 6 Pt (4 at 2.67 and 2 at 2.77 Å) and 2 V at 2.94 Å [cuboctahedron]", "Co": "4 V (2 at 2.48 and 2 at 2.57 Å), 4 Pt (2 at 2.61 and 2 at 2.64 Å) and 4 Co at 2.66 Å [cuboctahedron]", "Pt": "4 Co (2 at 2.61 and 2 at 2.64 Å), 6 V (4 at 2.67 and 2 at 2.77 Å) and 2 Pt at 2.72 Å [cuboctahedron]"}, "lowest_mixture_of_other_formulas": [{"formula": "VPt", "space_group": "Pmma", "share_of_atoms": 0.667, "formation_energy_eV_per_atom": -0.678, "structure_is_from": "the Materials Project"}, {"formula": "Co", "share_of_atoms": 0.333}], "energy_above_that_mixture_meV_per_atom": 117}, "run_times": {"relaxation_and_ground_state": ["The learned potential PET-OMat, first guess at the structure, which DFT may not use (6 atoms): 8 s on 4 vCPUs (Intel Xeon).", "r²SCAN single point (6 atoms, 120 k-points, spin-polarised): 91 s on 4 vCPUs (AMD EPYC).", "r²SCAN relaxation, 4 runs (spin-polarised): from 11 s (6 atoms, 480 k-points, 6 steps) to 26 s (12 atoms, 240 k-points, 7 steps) on 16 vCPUs (AMD EPYC), summing to 75 s.", "r²SCAN single point, 15 runs: from 8 s (6 atoms, 400 k-points, light settings) to 32 s (6 atoms, 1,200 k-points, spin-polarised) on 4 vCPUs (AMD EPYC), summing to 4.8 min.", "r²SCAN single point, 11 runs (spin-polarised): from 12 s (12 atoms, 240 k-points, light settings) to 27 s (12 atoms, 270 k-points, light settings) on 16 vCPUs (AMD EPYC), summing to 3.2 min.", "r²SCAN single point with band energies (12 atoms, 672 k-points, bands at 249 k-points, spin-polarised): 27 s on 16 vCPUs (AMD EPYC).", "r²SCAN single point with density of states (12 atoms, 120 k-points, 960-point k-mesh for the density of states, spin-polarised): 18 s on 16 vCPUs (AMD EPYC).", "r²SCAN+SOC single point with density of states (12 atoms, 120 k-points, 960-point k-mesh for the density of states): 66 s on 16 vCPUs (AMD EPYC).", "Together these used 2.1 vCPU-hours."]}}